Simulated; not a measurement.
{"formula": "SrCu2GeS4", "space_group": "P3_221", "property": "orbital make-up of the electronic states", "method": {"name": "r²SCAN, with Löwdin's projections of the states", "program": "our DFT code", "known_error": "In our tests on 61 crystals, our DFT code and VASP agreed within 0.05 eV on a centre and 1 point on a share nine times in ten, but another choice of orbitals often changes a share by 10 to 60% of itself, and typically moves a centre by 0.1 eV, or by 0.3 for an early metal's d and 0.7 for a metal's p."}, "notes": ["Our DFT code projects the states on free atoms' orbitals, made orthogonal by Löwdin's method, and our own script averages over energy, so counts and shares are approximate.", "A shell's centre is the mean energy of the middle 80% of its filled states, over all its element's atoms, and its marks are the means around their 10% and 90% points. Its count includes its share of the bonds, so a formally empty shell has one too.", "Energies are from the valence-band top, and states are counted down to −12 eV, or −17 for Ge 4s, Ge 4p and S 3p. A shell may have gaps between its marks, so its centre is a mean and needn't be a level. Weight in a distant band can pull a mark far out, and the centre too.", "The shares of the highest filled and the lowest empty state are means over any states that are degenerate with them. Those within 0.3 eV can differ, since a flatter band nearby can outweigh that state.", "The rest of the states lies in shells that aren't named, such as most elements' outer s, or in no orbital, as between the atoms. Most metals' empty p shells aren't projected on, so their neighbours' counts and shares take in part of that weight.", "The empty d shell of Sr is projected on for the shares, and not for the counts.", "The d shell of Sr is wide enough to take in part of the neighbours' states, so its weight in the filled states can be too high.", "The remaining notes are on the crystal's structure and ground state.", "r²SCAN puts Cu's and Ag's filled d levels too high, so such a compound's gap is typically 0.6 to 1.1 eV too narrow, and can close."], "values": {"filled_shells": {"Cu 3d": {"electrons_per_atom": 9.8, "centre_eV": -1.89, "lower_mark_eV": -3.9, "upper_mark_eV": -0.7}, "Ge 4s": {"electrons_per_atom": 1.2, "centre_eV": -10.91, "lower_mark_eV": -15.1, "upper_mark_eV": -5.9}, "Ge 4p": {"electrons_per_atom": 2.2, "centre_eV": null, "lower_mark_eV": null, "upper_mark_eV": -2.6}, "S 3p": {"electrons_per_atom": 4.9, "centre_eV": -3.8, "lower_mark_eV": -6.3, "upper_mark_eV": -1.0}}, "shares_within_0.3_eV_of_the_valence_band_top_percent": {"Cu 3d": 50, "S 3p": 45, "Sr 4d": 1, "Ge 4p": 1, "the rest": 4}, "shares_within_0.3_eV_of_the_conduction_band_bottom_percent": {"S 3p": 36, "Ge 4s": 27, "Sr 4d": 11, "Cu 3d": 7, "Ge 4p": 1, "the rest": 18}, "shares_of_the_highest_filled_state_percent": {"S 3p": 49, "Cu 3d": 47, "Sr 4d": 1, "the rest": 3}, "shares_of_the_lowest_empty_state_percent": {"S 3p": 34, "Ge 4s": 29, "Sr 4d": 13, "Cu 3d": 7, "the rest": 17}}, "structure": {"cell": {"a": 6.138, "c": 15.208}, "sites": [["Sr", "3a", 0.4454, 0, "2/3"], ["Cu", "6c", 0.0752, 0.4237, 0.5782], ["Ge", "3b", 0.2854, 0, "1/6"], ["S", "6c", 0.0371, 0.5277, 0.948], ["S", "6c", 0.1022, 0.7674, 0.5022]], "relaxed_in": "r²SCAN", "starting_structure": "a measured one from the Crystallography Open Database"}, "ground_state": {"method": "r²SCAN", "program": "our DFT code", "energy_above_hull_meV_per_atom": 0, "magnetic_order": "none"}, "notes_on_the_results": {"notes": ["Part of Ge 4p lies far down, among the s bands, which pull its lower mark down to −13.7 eV, and can pull its centre too, which comes out at −7.31 eV, so neither is given as a value.", "The remaining notes are on the crystal's structure and ground state.", "The crystal's relaxation began in space group P3_2 with 24 atoms in the primitive cell, and ended within 0.03 Å of the higher symmetry of space group P3_221.", "An estimate puts this formula's other structure higher. It rests on a stored DFT result in ABINIT's r²SCAN, shifted by a fit to the scale of our DFT code's r²SCAN. Only the shift depends on a structure that a learned potential relaxed."]}, "run_times": {"this_property": ["Our DFT code, r²SCAN single point with density of states, 2 runs (24 atoms, 75 k-points, 484-point k-mesh for the density of states): 87 s to 1.7 min each on 16 vCPUs (AMD EPYC).", "Of these, the runs added for the analysis of the shells (methods run: r²SCAN) used 23 vCPU-minutes.", "Of these, the runs added for the analysis of the band edges (methods run: r²SCAN) used 27 vCPU-minutes.", "A calculation may also rest on runs that weren't added for it."]}}